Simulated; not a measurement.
{"formula": "K2CdZr(C2O4)4·8H2O", "space_group": "I-4", "property": "band gap under pressure", "method": {"name": "r²SCAN+rVV10, from cells of slightly less and more volume with the shape and atoms relaxed, at 0 K", "program": "dft", "known_error": "In our tests of r²SCAN on nine mostly stiff crystals without moments, the gap's dE/d ln V was on average 1.0 eV from the measured one and its dE/dP 7 meV per GPa, though a soft crystal's error per GPa can be many times that."}, "notes": ["The remaining notes are on the crystal's structure and ground state.", "The gap in r²SCAN+rVV10 is typically 20 to 30% too narrow, by our tests."], "caution": "Some of these results are doubtful; see the notes after them.", "values": {"gap_slope_with_pressure_meV_per_GPa": -14.2, "gap_slope_with_log_volume_eV": 0.48, "least_direct_gap_slope_with_log_volume_eV": 0.48, "hydrostatic_bulk_modulus_GPa": 34.1}, "structure": {"cell": {"a": 11.188, "c": 8.689}, "sites": [["K", "2a", 0, 0, 0], ["K", "2c", 0, 0.5, 0.25], ["Cd", "2b", 0, 0, 0.5], ["Zr", "2d", 0, 0.5, 0.75], ["H", "8g", 0.0894, 0.2428, 0.261], ["H", "8g", 0.0921, 0.7401, 0.9906], ["H", "8g", 0.1698, 0.7487, 0.1388], ["H", "8g", 0.1679, 0.2511, 0.1126], ["C", "8g", -0.0002, 0.2759, 0.5464], ["C", "8g", 0.0077, 0.771, 0.7117], ["O", "8g", 0, 0.2039, 0.4379], ["O", "8g", 0.0057, 0.3886, 0.5366], ["O", "8g", 0.005, 0.6883, 0.8142], ["O", "8g", 0.0164, 0.8787, 0.7349], ["O", "8g", 0.1456, 0.2939, 0.2067], ["O", "8g", 0.1491, 0.7911, 0.0436]], "relaxed_in": "r²SCAN+rVV10", "starting_structure": "a calculated one from the Materials Project"}, "ground_state": {"method": "r²SCAN+rVV10", "program": "dft", "energy_above_hull_meV_per_atom": 36, "band_gap_eV": 3.43, "magnetic_order": "none"}, "notes_on_the_results": {"notes": ["With 2% less and more volume (steps of 0.02 in ln V), and the shape and atoms relaxed, the pressure changes by +0.72 and −0.64 GPa, which is a bulk modulus of 34.1 GPa. Each 1% of volume changes a by 0.19% and c by 0.62%.", "The r²SCAN+rVV10 gap changes by −9 meV when squeezed and by +10 meV when stretched, so dE/d ln V is 0.48 eV and dE/dP is −14.2 meV per GPa.", "The gap stays direct, so the least direct gap has nearly the same slope.", "Its elastic constants didn't settle whether the structure is mechanically stable, and these results are for it with its symmetry kept.", "A slope of under 1 eV in the volume is within the method's error, so even its sign is unsure."]}, "run_times": {"this_property": ["r²SCAN+rVV10 relaxation in a fixed cell, 5 runs (52 atoms, 96 k-points): from 30 s (2 steps) to 65 s (7 steps) on 16 vCPUs (AMD EPYC), summing to 4.4 min.", "r²SCAN+rVV10 single point with band energies, 3 runs (52 atoms, 3×3×3 k-mesh, bands at 9 k-points): 13 to 14 s each on 16 vCPUs (AMD EPYC), summing to 40 s.", "Together these used 81 vCPU-minutes."]}}